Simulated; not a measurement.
{"material": "amorphous Hf₆₀Si₂₁Al₁₉ oxide", "family": "amorphous high-κ oxides", "design": {"base": "Hf", "second": "Al", "second_percent": 19, "third": "Si", "third_percent": 21, "fourth": null, "fourth_percent": 0, "nitrogen": 0}, "nominal_atomic_percent": {"Al": 6.54, "Hf": 20.65, "O": 65.58, "Si": 7.23}, "method": "One cell of this glass, which learned potentials quenched from the melt and DFT then relaxed. One cell's values scatter about the glass's. Springs kept the hot anions from pairing. So fast a quench leaves more disorder than a real glass has, and the composition may really crystallise or unmix. VASP then calculated the cells in r²SCAN+rVV10 at one k-point, without spin. A cell counts as relaxed if no force is over 0.15 eV/Å. A learned potential proposes how the ions follow a strain or a field, and directions in which it slides are pinned. That can leave one cell's modulus a fifth too high. The moduli are Voigt's averages, an upper bound. Neighbours are counted within 1.32 times the cation's usual distance to its three nearest anions, and their means are over the cations. The mean bond length averages each kind of bond's median. The formation energy is from the elements' crystals and molecules, whose runs had their own cutoff and k-meshes, with no correction. The electrons' responses are plain r²SCAN's. The spectrum is of independent electrons on a finer mesh, with the empty bands raised by HSE06's shift. Tauc's line is fitted where α is 30,000 to 200,000 per cm, and no gap is given where it ends well below the cells' lowest transitions. The index is at 633 nm, from ε∞ in a finite field, with that spectrum's dispersion.", "check_against_measurements": {"summary": "Against measurements on dense films and bulk glasses of oxides and oxynitrides, this method's mean error, and its root-mean-square error in a change, were: density 1% low and 5% (45 cases); Young's modulus 18% low and 21% (29 cases); index 1% high and 3% (34 cases); dielectric constant κ 3% low and 37% (76 cases); Tauc gap 13% low and 23% (31 cases, and 1 with no value). Over amorphous materials of all sorts, they were 1% high and 2% for 50 bond lengths, and 1% high and 13% for 53 coordination numbers. No formation energy or thermal conductivity was compared.", "properties": {"density": {"bar": "met", "least_change_taken_as_resolved": "12%"}, "Young's modulus": {"bar": "missed, with an error in a change of 21% (23% among films), against a bar of 11% and 64% for predicting no change", "least_change_taken_as_resolved": "26%"}, "refractive index": {"bar": "missed, with an error in a change of 4.1% among films, against a bar of 3.5% and 19% for predicting no change", "least_change_taken_as_resolved": "7%"}, "dielectric constant κ": {"bar": "missed, with an error in a change of 37% (45% among films), against a bar of 15% and 90% for predicting no change", "least_change_taken_as_resolved": "57%"}, "Tauc gap": {"bar": "missed, with an error in a change of 23%, against a bar of 9% and 39% for predicting no change", "least_change_taken_as_resolved": "26%"}, "mean bond length": {"bar": "missed, with an error in a change of 2.7% among films, against a bar of 2% and 22% for predicting no change", "least_change_taken_as_resolved": "4%"}, "mean coordination number": {"bar": "missed, with an error in a change of 13% (15% among films), against a bar of 10% and 69% for predicting no change", "least_change_taken_as_resolved": "17%"}}}, "atoms_in_the_cell": {"Al": 6, "Hf": 20, "O": 63, "Si": 7}, "density_g_per_cm3": 7.11, "youngs_modulus_gpa": 133.487, "mean_coordination": 5.576, "mean_bond_length_angstrom": 1.989, "formation_energy_ev_per_atom": -3.463, "static_dielectric_constant": 13.672, "refractive_index": 1.918, "tauc_gap_ev": 5.671, "bulk_modulus_gpa": 110.452, "shear_modulus_gpa": 51.397, "electronic_dielectric_constant": 3.593, "hse06_gap_between_levels_at_gamma_ev": 5.736, "failures": [], "structure_from_the_learned_potential": {"cubic_cell_side_angstrom": 10.513, "positions_angstrom": {"Al": [[0.137, 2.664, 3.887], [9.982, 5.718, 1.439], [1.48, 7.264, 1.792], [8.674, 1.771, 7.533], [2.035, 1.206, 9.259], [2.215, 2.974, 2.357]], "Hf": [[4.052, 5.383, 0.527], [2.595, 9.239, 0.127], [3.819, 8.221, 5.796], [7.658, 2.04, 4.247], [0.132, 7.706, 6.13], [6.726, 4.583, 9.067], [7.342, 7.525, 0.939], [2.41, 5.632, 4.142], [5.398, 4.644, 4.158], [9.813, 9.617, 9.033], [3.411, 4.983, 7.404], [8.881, 5.615, 4.115], [7.095, 9.728, 7.165], [4.684, 0.46, 2.893], [9.701, 2.211, 0.798], [1.098, 4.471, 9.883], [4.502, 7.707, 2.709], [8.871, 6.758, 8.691], [5.7, 2.189, 6.997], [5.443, 10.283, 10.127]], "O": [[7.04, 5.608, 4.507], [8.543, 6.323, 2.189], [5.596, 6.629, 1.321], [7.793, 2.936, 0.321], [0.755, 2.364, 9.815], [3.86, 6.909, 7.459], [10.157, 0.596, 7.228], [4.295, 9.322, 4.079], [1.596, 1.281, 5.435], [2.87, 9.79, 6.541], [8.862, 9.367, 2.841], [2.759, 1.689, 7.772], [3.907, 5.103, 2.717], [4.395, 9.474, 1.443], [0.5, 6.051, 2.904], [9.64, 3.086, 6.763], [3.121, 7.199, 0.896], [0.624, 2.087, 2.263], [0.667, 6.343, 0.336], [8.443, 1.362, 2.265], [5.236, 6.149, 9.311], [3.482, 1.945, 2.859], [9.003, 8.162, 10.203], [4.055, 8.745, 9.296], [6.287, 3.182, 5.286], [8.641, 8.497, 7.486], [7.454, 5.82, 7.711], [5.685, 1.365, 1.036], [9.156, 3.624, 3.793], [3.709, 4.534, 5.424], [1.98, 6.94, 5.714], [2.875, 5.179, 9.37], [3.37, 0.613, 10.3], [7.368, 2.895, 8.153], [0.332, 9.459, 5.329], [7.87, 5.873, 10.265], [7.353, 9.368, 5.241], [10.108, 4.143, 0.803], [1.527, 3.778, 3.869], [9.04, 7.578, 4.667], [4.587, 6.712, 4.54], [5.487, 3.921, 0.278], [6.409, 8.43, 9.371], [9.738, 1.321, 4.667], [2.416, 3.996, 0.944], [0.263, 7.735, 8.092], [1.476, 4.299, 7.408], [1.245, 10.123, 9.325], [6.412, 0.718, 3.675], [1.163, 8.91, 1.374], [7.48, 1.181, 6.267], [5.504, 8.441, 7.053], [4.32, 1.352, 5.739], [6.432, 3.35, 2.719], [2.528, 7.445, 3.24], [10.081, 5.577, 5.946], [7.134, 9.716, 0.918], [9.97, 4.999, 8.591], [8.247, 0.341, 8.647], [5.656, 0.521, 8.265], [9.557, 0.148, 0.441], [4.983, 3.854, 7.891], [6.717, 8.06, 3.011]], "Si": [[8.453, 10.358, 1.633], [7.923, 8.612, 3.975], [0.187, 0.486, 5.705], [5.066, 7.649, 8.551], [6.389, 2.845, 1.151], [10.395, 4.428, 7.098], [2.916, 0.888, 6.374]]}}, "structure_relaxed_by_dft": {"cubic_cell_side_angstrom": 10.486, "positions_angstrom": {"Al": [[0.142, 2.637, 3.883], [9.943, 5.707, 1.434], [1.462, 7.266, 1.791], [8.65, 1.751, 7.517], [2.053, 1.222, 9.218], [2.215, 2.985, 2.355]], "Hf": [[4.036, 5.378, 0.529], [2.597, 9.228, 0.126], [3.788, 8.192, 5.783], [7.645, 2.033, 4.242], [0.111, 7.686, 6.136], [6.711, 4.556, 9.056], [7.333, 7.507, 0.952], [2.392, 5.631, 4.135], [5.374, 4.628, 4.15], [9.809, 9.594, 9.021], [3.401, 4.956, 7.393], [8.858, 5.592, 4.113], [7.078, 9.688, 7.163], [4.669, 0.467, 2.916], [9.688, 2.209, 0.791], [1.089, 4.476, 9.855], [4.49, 7.705, 2.698], [8.843, 6.743, 8.683], [5.68, 2.18, 6.98], [5.438, 10.261, 10.101]], "O": [[7.015, 5.6, 4.492], [8.512, 6.308, 2.197], [5.576, 6.622, 1.316], [7.773, 2.939, 0.315], [0.754, 2.361, 9.768], [3.846, 6.882, 7.443], [10.128, 0.566, 7.208], [4.279, 9.303, 4.082], [1.587, 1.285, 5.415], [2.86, 9.774, 6.541], [8.841, 9.314, 2.812], [2.791, 1.72, 7.733], [3.884, 5.084, 2.705], [4.373, 9.47, 1.448], [0.495, 6.039, 2.897], [9.611, 3.056, 6.727], [3.1, 7.186, 0.895], [0.64, 2.072, 2.256], [0.651, 6.337, 0.33], [8.438, 1.361, 2.259], [5.229, 6.135, 9.294], [3.498, 1.982, 2.859], [8.972, 8.142, 10.194], [4.054, 8.711, 9.282], [6.27, 3.174, 5.279], [8.649, 8.461, 7.457], [7.428, 5.803, 7.694], [5.675, 1.361, 1.033], [9.136, 3.603, 3.785], [3.693, 4.525, 5.413], [1.967, 6.92, 5.718], [2.863, 5.183, 9.342], [3.379, 0.632, 10.261], [7.354, 2.878, 8.13], [0.351, 9.416, 5.293], [7.849, 5.85, 10.253], [7.35, 9.349, 5.237], [10.082, 4.133, 0.81], [1.513, 3.771, 3.865], [9.019, 7.553, 4.657], [4.553, 6.69, 4.525], [5.461, 3.912, 0.28], [6.412, 8.418, 9.309], [9.703, 1.292, 4.647], [2.399, 3.996, 0.936], [0.276, 7.705, 8.103], [1.466, 4.282, 7.387], [1.265, 10.115, 9.278], [6.419, 0.695, 3.647], [1.143, 8.909, 1.355], [7.455, 1.17, 6.253], [5.484, 8.409, 7.017], [4.321, 1.34, 5.676], [6.416, 3.342, 2.716], [2.515, 7.444, 3.235], [10.047, 5.564, 5.941], [7.108, 9.694, 0.915], [9.921, 4.964, 8.571], [8.219, 0.327, 8.633], [5.633, 0.507, 8.231], [9.534, 0.146, 0.425], [4.976, 3.837, 7.891], [6.684, 8.044, 3.013]], "Si": [[8.435, 10.333, 1.624], [7.902, 8.587, 3.968], [0.186, 0.464, 5.682], [5.055, 7.62, 8.516], [6.369, 2.839, 1.149], [10.359, 4.401, 7.079], [2.92, 0.896, 6.337]]}}, "run_times": ["melt and quench on the learned potential PET-MAD-S 1.6 (with VASP's single points, to correct its pressure), 6 runs (96 to 102 atoms): 6,783 to 8,876 s each on 4 vCPUs (AMD EPYC).", "r²SCAN+rVV10 relaxation in VASP, 6 runs (96 to 102 atoms): 219 to 592 s each on 16 vCPUs (AMD EPYC, Intel Xeon).", "r²SCAN response to a field in VASP, 4 runs (96 to 102 atoms): 709 to 2,351 s each on 16 vCPUs (AMD EPYC, Intel Xeon).", "r²SCAN+rVV10 force constants in VASP, 4 runs (96 to 102 atoms): 516 to 931 s each on 16 vCPUs (AMD EPYC, Intel Xeon).", "r²SCAN+rVV10 elastic constants in VASP, with no result: 1,104 s on 16 vCPUs (AMD EPYC).", "HSE06 levels in VASP, 4 runs (96 to 102 atoms): 161 to 242 s each on 16 vCPUs (AMD EPYC).", "r²SCAN optical spectrum in VASP, 4 runs (96 to 102 atoms): 413 to 961 s each on 16 vCPUs (AMD EPYC, Intel Xeon).", "r²SCAN+rVV10 elastic constants in VASP, 5 runs (96 to 102 atoms): 787 to 1,695 s each on 16 vCPUs (AMD EPYC, Intel Xeon)."]}